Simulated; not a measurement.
{"formula": "NbI3", "space_group": "C2/c", "property": "altermagnetism and spin splitting", "method": {"name": "r²SCAN+rVV10", "program": "dft", "known_error": "Its classing of a given order agreed with a second analysis for all 137 antiferromagnets in our tests, so it is as sure as the calculated order and structure."}, "notes": ["The values leave out spin–orbit coupling.", "The remaining notes are on the crystal's structure and ground state.", "Without a U, the gap in r²SCAN+rVV10 of a compound with moments on an open d shell can be several times too narrow.", "r²SCAN+rVV10 can choose the wrong magnetic order, or give one to a crystal that really has none."], "caution": "The crystal's structure or ground state is in some doubt; see the notes after the results.", "values": {"is_altermagnet": false, "largest_spin_moment_within_a_sphere_μB": 1.14}, "structure": {"cell": {"a": 12.505, "b": 7.192, "c": 6.467, "beta": 90.68}, "sites": [["Nb", "4a", 0, 0, 0], ["I", "4e", 0, 0.3251, 0.25], ["I", "8f", 0.1625, 0.162, 0.7477]], "relaxed_in": "r²SCAN+rVV10", "starting_structure": "a calculated one from the Materials Project"}, "ground_state": {"method": "r²SCAN+rVV10", "program": "dft", "energy_above_hull_meV_per_atom": 39, "magnetic_order": "antiferromagnetic"}, "notes_on_the_results": {"notes": ["In the calculated order, spins are opposed in all of the Nb–Nb pairs at 3.23 Å. The real crystal's pattern can be another.", "It isn't an altermagnet, since a translation takes one spin's atoms to the other's, which makes the two spins' bands the same at every k-point. None of the orders that were searched is one.", "The remaining notes are on the crystal's structure and ground state.", "The crystal's relaxation began in space group C2/m with 8 atoms in the primitive cell, and didn't keep that symmetry.", "Against the structure on which the magnetic orders were first compared, the lowest one's relaxation strains the crystal by up to 3.6%.", "The starting and relaxed structures are both distorted forms of one more symmetric crystal, but about different axes of it. The given structure, and any values by direction, are those of one domain of that distortion. A mixture of domains, or warmth, could average the distortion out."]}}